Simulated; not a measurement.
{"formula": "Nb2Al3", "space_group": "Fdd2", "property": "optical response and colour of a metal", "method": {"name": "r²SCAN", "program": "dft", "known_error": "In our tests on 21 metals, its reflectance near 633 nm missed the measured one by 4 percentage points in the median, but by 19 to 28 in copper, TiN and AuAl₂, and in an earlier test by 38 in VN."}, "notes": ["The spectrum is that of independent particles, without local fields or spin–orbit coupling. The free electrons' damping isn't calculated, but taken as 0.1 eV. The transitions between bands are smeared by 0.1 eV, and their lifetimes, which would smooth peaks and dips, are left out.", "A reflectance is a flat surface's at normal incidence, and the colour is that of its mirror reflection in daylight. They and ε are means over polarisations. The film is free-standing and has that mean ε, and the sunlight is AM1.5G. The sphere is far smaller than the wavelength, and a value for a range is a mean over photon energy.", "The lowest plasmon is taken as the first energy at which ε₁ rises through zero with an ε₂ under 2, or under 5 if that zero is sharp. The strongest peak of energy loss can lie far higher. Over 8 eV ε₁ often grazes zero, so the plasmon can be many eV wide, and another zero could have counted. Its energy hasn't been tested against measurement."], "values": {"unscreened_plasma_energy_of_free_electrons_eV": 3.32, "least_unscreened_plasma_energy_over_polarisations_eV": 3.18, "polarisation_of_plasmon_and_onset": "none, as they are those of the mean ε", "lowest_plasmon_eV": 18.03, "interband_onset_eV": null, "reflectance_percent": {"450 nm": 49, "550 nm": 48, "633 nm": 48, "650 nm": 48}, "permittivity_at_633_nm": {"ε1": 5.8, "ε2": 18}, "interband_ε2": {"0.5 eV": 58, "0.75 eV": 39, "1 eV": 27, "1.25 eV": 22, "1.5 eV": 20, "2 eV": 18, "3 eV": 16, "5 eV": 12}, "colour_CIELAB": {"L*": 75, "a*": 1, "b*": -1, "C*": 1}, "sunlight_absorbed_by_an_opaque_piece_percent": 47, "daylight_through_a_10_nm_film_percent": 24, "width_of_hyperbolic_range_eV": 0.0, "absorption_of_a_small_sphere_in_water_um2_per_um3": {"400 to 700 nm": 13, "700 to 1350 nm": 5.8}, "mean_interband_ε2_from_800_to_2500_nm": 31}, "structure": {"cell": {"a": 9.195, "b": 13.242, "c": 5.341}, "sites": [["Nb", "16b", 0.0639, 0.1958, 0], ["Al", "8a", 0, 0, 0.1188], ["Al", "16b", 0.0651, 0.1126, 0.514]], "relaxed_in": "r²SCAN", "starting_structure": "a calculated one, made by putting other elements into a structure from the Materials Project or the Crystallography Open Database and relaxing it with the learned potential PET-OMat"}, "ground_state": {"method": "r²SCAN", "program": "dft", "energy_above_hull_meV_per_atom": 60, "magnetic_order": "none"}, "notes_on_the_results": {"notes": ["The free electrons' plasma energy is 3.32 eV (3.5 along a, 3.3 along b and 3.2 along c). The mean ε₁ first rises through zero at 1.17 eV, but with an ε₂ of 24 that is too damped to count as a plasmon. The lowest zero that is sharp, or has little loss, is the plasmon at 18.03 eV.", "The mean ε₂ of the transitions between bands is already over 1 at 0.3 eV, the lowest energy that is looked at, so no onset is given. A clear window, in which it stays under 1 just above the plasmon, is looked for only where the plasmon lies under 5 eV.", "At 633 nm, depending on the polarisation, it reflects 50% along a, 45% along b and 50% along c, a contrast of 5 points.", "The absorption of a small sphere of it in water has no strong, clear peak between 0.5 and 5 eV, but rises to 39 μm² per μm³ by 5 eV. The sphere's plasmon needs ε₁ near −3.5 and a small ε₂.", "From 4.93 eV to 6.39 eV, ε₁ is negative for one polarisation and positive for another, and that is the widest of several such stretches. But to count as hyperbolic it has to be larger in size than ε₂ in both, and no such range is 0.05 eV wide. Within that stretch it comes nearest at 5.56 eV, where ε is −2.4 + 10i along a, 0.95 + 12i along b and 2.4 + 10i along c."]}, "run_times": {"this_property": ["r²SCAN single point with independent-particle optics (10 atoms, 384 k-points, 192-point k-mesh for the optics, 106 bands, k·p interpolation between the k-points): 88 s on 4 vCPUs (AMD EPYC)."]}}